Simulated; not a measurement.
{"formula": "Ba2YCu4O8", "space_group": "Cmmm", "property": "a first look at the mean thermal expansion and, from orthorhombic up, each axis's", "method": {"name": "quasi-harmonic phonons in a learned potential, starting from the crystal as relaxed in r²SCAN", "program": "the learned potential PET-OMat", "settings": {"potential": "PET-OMat"}, "run_in": "PET-OMat", "by_quantity": ["bulk modulus: PET-OMat, Reuss's bound at 300 K, on a structure that the potential relaxed and DFT didn't", "Grüneisen parameter: PET-OMat, quasi-harmonic to first order, on a structure that the potential relaxed and DFT didn't, at 300 K", "heat capacity: PET-OMat, quasi-harmonic to first order, at constant pressure, on a structure that the potential relaxed and DFT didn't, at 300 K", "linear thermal expansion: PET-OMat, quasi-harmonic to first order, on a structure that the potential relaxed and DFT didn't, at 300 K; a mean over directions"], "in_general": "The potential, not DFT, relaxes the crystal, whose phonons are calculated with it pulled and pushed. Grüneisen's relation gives the expansion, at the volume of 0 K. A potential's phonons can change erratically with strain. Which axis expands most is often wrong. The potential gives the forces and stresses. Our own scripts relax the crystal and take its compliance and force constants by finite differences, phonopy interpolates those, and the scripts sum over the modes.", "caveats": ["The ground state's runs didn't search the filling of the open d or f shell, so a state of lower energy, perhaps with a gap, may have been missed.", "This first-order formula was chosen here over the full quasi-harmonic one because it matched measured expansions better, and this crystal may have been among those compared."]}, "caution": "Some of these results are doubtful; see the notes after them.", "values": {"mean_linear_thermal_expansion_at_300_K_by_a_learned_potential_in_10⁻⁶/K": 15.2, "mean_linear_thermal_expansion_from_300_to_1000_K_by_a_learned_potential_in_10⁻⁶/K": null, "mean_Grüneisen_parameter_at_300_K_by_a_learned_potential": 1.67, "thermal_pressure_coefficient_at_300_K_by_a_learned_potential_in_MPa/K": 4.26, "Reuss_bulk_modulus_at_300_K_by_a_learned_potential_in_GPa": "86.5 (and 96.9 at 0 K without vibrations)", "heat_capacity_at_constant_pressure_at_300_K_by_a_learned_potential_in_J/(K·mol_of_atoms)": 21.9, "thermal_expansion_along_a_at_300_K_by_a_learned_potential_in_10⁻⁶/K": 6.6, "thermal_expansion_along_b_at_300_K_by_a_learned_potential_in_10⁻⁶/K": 28.9, "thermal_expansion_along_c_at_300_K_by_a_learned_potential_in_10⁻⁶/K": 10.1}, "structure": {"cell": {"a": 3.854, "b": 27.102, "c": 3.857}, "sites": [["Ba", "4i", 0, 0.1352, 0], ["Y", "2a", 0, 0, 0], ["Cu", "4j", 0, 0.2872, 0.5], ["Cu", "4j", 0, 0.4389, 0.5], ["O", "4i", 0, 0.4472, 0], ["O", "4j", 0, 0.0525, 0.5], ["O", "4j", 0, 0.2182, 0.5], ["O", "4j", 0, 0.3543, 0.5]], "relaxed_in": "r²SCAN", "starting_structure": "a measured one from the Crystallography Open Database"}, "notes_on_the_results": {"notes": ["Thermal expansion, quasi-harmonic to first order, in the learned potential PET-OMat, which learned PBE. The potential itself relaxed the crystal, to 13.86 Å³ per atom, and every value here is for that structure, which DFT didn't relax. The phonons are on a dense mesh, with the crystal pulled and pushed a little. The axes are those of its cell in Cmmm, with a = 3.91, b = 27.43 and c = 3.88 Å. The values along them are very unsure: the length of our pulls alone can part two equivalent directions by 10 × 10⁻⁶/K, as it did when hcp Zr was treated as orthorhombic. It leaves out electrons, spins, defects, melting and other changes of phase, and any anharmonicity beyond the modes' shift with strain. PET-OMat takes no spins as input, and learned mostly from parallel ones.", "At 300 K the mean linear coefficient is 15.2 × 10⁻⁶/K: 6.6 along a, 28.9 along b and 10.1 along c. The mean coefficient is 10.0 at 100 K, 13.7 at 200 K, 15.8 at 400 K and 16.2 at 500 K. By 700 K its length along an axis has changed by over 1.7%, beyond which this first-order theory isn't trusted. At face value, and if the crystal stays solid, it gives an average of 16.3 from 300 to 1000 K, which isn't counted as a result. The modes and the stiffness are kept as at 0 K, so a real crystal's coefficient usually rises further when hot.", "At 300 K the coefficient is the mean Grüneisen parameter, 1.67, times the heat capacity, 2.55 J/(K cm³), over three times the bulk modulus, 93.5 GPa by Reuss's bound, all at the volume that zero-point motion gives at 0 K. The first two multiply to the thermal pressure coefficient, by which the pressure rises at fixed volume: 4.26 MPa/K.", "The lowest third of the modes, at 103 cm⁻¹ on average and with 38% of their kinetic energy on Ba, have a Grüneisen parameter of 2.65, and add 9.1 × 10⁻⁶/K to the mean coefficient. For the middle third (232 cm⁻¹, 55% on O) those are 1.11 and 3.5, and for the highest (440 cm⁻¹, 89% on O) 1.02 and 2.5.", "If the cell were held, the thermal pressure would grow by 4.45 along a, 4.53 along b and 3.75 along c, in MPa/K. The compliances that turn that into strain, at the volume of 0 K, are S₁₁ = 6.58, S₂₂ = 9.96, S₃₃ = 8.92, S₁₂ = −2.15, S₁₃ = −3.45 and S₂₃ = −1.78 per TPa.", "Zero-point motion changes the static crystal's volume by +0.72%, and warming to 300 K by a further +0.96%. That takes the bulk modulus from the static crystal's 96.9 GPa to 86.5. The heat capacity at 300 K is 21.4 J/(K·mol of atoms) at constant volume, and 21.9 at constant pressure."], "on_the_method": {"caveats": ["The phonons are on a dense mesh, with the crystal pulled and pushed a little. The axes are those of its cell in Cmmm, with a = 3.91, b = 27.43 and c = 3.88 Å. The values along them are very unsure: the length of our pulls alone can part two equivalent directions by 10 × 10⁻⁶/K, as it did when hcp Zr was treated as orthorhombic. It leaves out electrons, spins, defects, melting and other changes of phase, and any anharmonicity beyond the modes' shift with strain."]}}, "run_times": {"this_calculation": ["The learned potential PET-OMat, relaxation (15 atoms): 12 s on 4 vCPUs (AMD EPYC).", "The learned potential PET-OMat, relaxation, and quasi-harmonic phonons in supercells (15-atom unit cell): 3.2 min on 4 vCPUs (AMD EPYC).", "Together these used 13 vCPU-minutes."]}}